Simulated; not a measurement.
{"formula": "AgMgRhF6", "space_group": "P-31c", "property": "infrared spectrum", "method": {"name": "r²SCAN, from the harmonic vibrations at Γ and the Born charges", "program": "dft", "known_error": "In our tests of r²SCAN on 200 measured infrared and Raman lines of 41 crystals, half of the frequencies were within 1.6% and nine in ten within 7%, soft ones worst, but no intensity was compared with a measurement."}, "notes": ["By symmetry, the optical modes are 3A1g + 8Eg, seen in Raman spectra alone; 5A2u + 9Eu, seen in infrared spectra alone; and 4A1u + 5A2g, seen in neither.", "Only a few kinds of bond are examined in naming a mode's motion, so it may also stretch others.", "The lines are at their harmonic, transverse frequencies. Stability away from Γ wasn't calculated. Intensities are areas, averaged over directions and for a mole of the formula as it's written. A relative one has the largest as 100, and is null where symmetry forbids the line. Brackets give the direction of the field that is absorbed. Only the main shares of the kinetic energy are given.", "The remaining notes are on the crystal's structure and ground state.", "r²SCAN puts Cu's and Ag's filled d levels too high, so such a compound's gap is typically 1 to 2 eV too narrow, and can close."], "structure": {"cell": {"a": 5.255, "c": 10.422}, "sites": [["Ag", "2b", 0, 0, 0], ["Mg", "2c", "1/3", "2/3", 0.25], ["Rh", "2d", "2/3", "1/3", 0.25], ["F", "12i", 0.0013, 0.3598, 0.648]], "relaxed_in": "r²SCAN", "starting_structure": "a calculated one from the Alexandria database"}, "values": {"infrared_active_lines": 14, "strongest_line_cm-1": 433, "its_intensity_km_per_mol": 866, "total_intensity_km_per_mol": 1977, "highest_polar_longitudinal_frequency_cm-1": 571, "lines": [{"frequency_cm-1": 49, "symmetry": "Eg", "relative_intensity": null, "raman_active": true, "kinetic_energy": "F 48%, Rh 43%"}, {"frequency_cm-1": 72, "symmetry": "A2g", "relative_intensity": null, "raman_active": false, "kinetic_energy": "F 54%, Rh 41%"}, {"frequency_cm-1": 75, "symmetry": "Eu (⊥ c)", "relative_intensity": 0, "raman_active": false, "kinetic_energy": "Ag 99%"}, {"frequency_cm-1": 92, "symmetry": "A2u (∥ c)", "relative_intensity": 4, "raman_active": false, "kinetic_energy": "Ag 51%, F 38%"}, {"frequency_cm-1": 94, "symmetry": "Eu (⊥ c)", "relative_intensity": 6, "raman_active": false, "kinetic_energy": "Ag 67%, F 17%"}, {"frequency_cm-1": 114, "symmetry": "A1u", "relative_intensity": null, "raman_active": false, "kinetic_energy": "Ag 99%"}, {"frequency_cm-1": 153, "symmetry": "Eu (⊥ c)", "relative_intensity": 0, "raman_active": false, "kinetic_energy": "F 98%"}, {"frequency_cm-1": 157, "symmetry": "Eg", "relative_intensity": null, "raman_active": true, "kinetic_energy": "F 99%"}, {"frequency_cm-1": 191, "symmetry": "A2g", "relative_intensity": null, "raman_active": false, "kinetic_energy": "F 69%, Mg 31%"}, {"frequency_cm-1": 197, "symmetry": "A2u (∥ c)", "relative_intensity": 0, "raman_active": false, "kinetic_energy": "F 62%, Ag 18%, Mg 17%"}, {"frequency_cm-1": 204, "symmetry": "A2g", "relative_intensity": null, "raman_active": false, "kinetic_energy": "F 52%, Rh 34%"}, {"frequency_cm-1": 205, "symmetry": "A2u (∥ c)", "relative_intensity": 0, "raman_active": false, "kinetic_energy": "F 43%, Rh 29%, Mg 28%"}, {"frequency_cm-1": 215, "symmetry": "Eu (⊥ c)", "relative_intensity": 3, "raman_active": false, "kinetic_energy": "F 92%"}, {"frequency_cm-1": 218, "symmetry": "A1u", "relative_intensity": null, "raman_active": false, "kinetic_energy": "F 100%"}, {"frequency_cm-1": 220, "symmetry": "Eg", "relative_intensity": null, "raman_active": true, "kinetic_energy": "F 92%"}, {"frequency_cm-1": 221, "symmetry": "A1g", "relative_intensity": null, "raman_active": true, "kinetic_energy": "F 100%"}, {"frequency_cm-1": 283, "symmetry": "Eg", "relative_intensity": null, "raman_active": true, "kinetic_energy": "F 61%, Mg 23%, Rh 17%"}, {"frequency_cm-1": 288, "symmetry": "Eu (⊥ c)", "relative_intensity": 6, "raman_active": false, "kinetic_energy": "F 57%, Mg 26%, Rh 16%"}, {"frequency_cm-1": 303, "symmetry": "Eg", "relative_intensity": null, "raman_active": true, "kinetic_energy": "F 88%"}, {"frequency_cm-1": 312, "symmetry": "Eu (⊥ c)", "relative_intensity": 0, "raman_active": false, "kinetic_energy": "F 87%"}, {"frequency_cm-1": 378, "symmetry": "A2u (∥ c)", "relative_intensity": 2, "raman_active": false, "kinetic_energy": "F 58%, Mg 42%", "motion": "stretches Mg–F"}, {"frequency_cm-1": 382, "symmetry": "A2g", "relative_intensity": null, "raman_active": false, "kinetic_energy": "F 58%, Mg 40%", "motion": "stretches Mg–F"}, {"frequency_cm-1": 396, "symmetry": "A1g", "relative_intensity": null, "raman_active": true, "kinetic_energy": "F 100%", "motion": "stretches Mg–F"}, {"frequency_cm-1": 396, "symmetry": "A1u", "relative_intensity": null, "raman_active": false, "kinetic_energy": "F 99%", "motion": "stretches Mg–F"}, {"frequency_cm-1": 432, "symmetry": "Eg", "relative_intensity": null, "raman_active": true, "kinetic_energy": "Mg 52%, F 46%", "motion": "stretches Mg–F"}, {"frequency_cm-1": 433, "symmetry": "Eu (⊥ c)", "relative_intensity": 100, "raman_active": false, "kinetic_energy": "Mg 49%, F 48%", "motion": "stretches Mg–F"}, {"frequency_cm-1": 474, "symmetry": "Eg", "relative_intensity": null, "raman_active": true, "kinetic_energy": "F 99%", "motion": "stretches Rh–F"}, {"frequency_cm-1": 480, "symmetry": "Eu (⊥ c)", "relative_intensity": 2, "raman_active": false, "kinetic_energy": "F 100%", "motion": "stretches Rh–F"}, {"frequency_cm-1": 487, "symmetry": "Eg", "relative_intensity": null, "raman_active": true, "kinetic_energy": "F 67%, Rh 31%", "motion": "stretches Rh–F"}, {"frequency_cm-1": 494, "symmetry": "Eu (⊥ c)", "relative_intensity": 60, "raman_active": false, "kinetic_energy": "F 68%, Rh 29%", "motion": "stretches Rh–F"}, {"frequency_cm-1": 508, "symmetry": "A1g", "relative_intensity": null, "raman_active": true, "kinetic_energy": "F 100%", "motion": "stretches Rh–F"}, {"frequency_cm-1": 509, "symmetry": "A1u", "relative_intensity": null, "raman_active": false, "kinetic_energy": "F 100%", "motion": "stretches Rh–F"}, {"frequency_cm-1": 518, "symmetry": "A2u (∥ c)", "relative_intensity": 44, "raman_active": false, "kinetic_energy": "F 66%, Rh 28%", "motion": "stretches Rh–F"}, {"frequency_cm-1": 571, "symmetry": "A2g", "relative_intensity": null, "raman_active": false, "kinetic_energy": "F 67%, Rh 24%", "motion": "stretches Rh–F"}]}, "ground_state": {"method": "r²SCAN", "program": "dft", "energy_above_hull_meV_per_atom": 30, "magnetic_order": "none"}, "notes_on_the_results": {"notes": ["The Born charges, as means over directions and each element's atoms, are 1.39 for Ag, 2.03 for Mg, 2.59 for Rh and −1.00 for F. A line's dipole needn't follow from the mean Born charges, since their principal values run from 1.38 to 2.36 for Mg and from −1.75 to −0.47 for F."]}, "run_times": {"this_property": ["r²SCAN DFPT Γ-point phonons, permittivity and Born charges with their ground state (18 atoms, 75 k-points, further k-points of its own for the field's response): 36 s on 16 vCPUs (AMD EPYC)."]}}